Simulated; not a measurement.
{"formula": "Ba6Bi2SbN", "space_group": "P2_1/c", "property": "orbital make-up of the electronic states", "method": {"name": "r²SCAN+rVV10, with Löwdin's projections of the states", "program": "our DFT code", "known_error": "In our tests on 61 crystals, our DFT code and VASP agreed within 0.05 eV on a centre and 1 point on a share nine times in ten, but another choice of orbitals often changes a share by 10 to 60% of itself, and typically moves a centre by 0.1 eV, or by 0.3 for an early metal's d and 0.7 for a metal's p."}, "notes": ["Our DFT code projects the states on free atoms' orbitals, made orthogonal by Löwdin's method, and our own script averages over energy, so counts and shares are approximate.", "A shell's centre is the mean energy of the middle 80% of its filled states, over all its element's atoms, and its marks are the means around their 10% and 90% points. Its count includes its share of the bonds, so a formally empty shell has one too.", "What a shell has below the lowest energy that is counted, as in the 2s bands of N, O and F, is left out, so its count can be short.", "Energies are from the valence-band top, and states are counted down to −12 eV, or −17 for Ba 5p, Bi 6s and Sb 5s. A shell may have gaps between its marks, so its centre is a mean and needn't be a level. Weight in a distant band can pull a mark far out, and the centre too.", "The shares of the highest filled and the lowest empty state are means over any states that are degenerate with them. Those within 0.3 eV can differ, since a flatter band nearby can outweigh that state.", "The rest of the states lies in shells that aren't named, such as most elements' outer s, or in no orbital, as between the atoms. At the lowest empty state it is so large that the named shells are a poor description. Most metals' empty p shells aren't projected on, so their neighbours' counts and shares take in part of that weight.", "The empty d shell of Ba is projected on for the shares, and not for the counts.", "The d shell of Ba is wide enough to take in part of the neighbours' states, so its weight in the filled states can be too high.", "These states are calculated without spin–orbit coupling, which would split Ba 5p, Bi 6p and Sb 5p.", "The remaining notes are on the crystal's structure and ground state.", "Without spin–orbit coupling, a narrow gap in r²SCAN+rVV10 of a compound of Sb, Te, Hg or Tl can be too wide as well as too narrow."], "values": {"filled_shells": {"Ba 5p": {"electrons_per_atom": 6.0, "centre_eV": -13.46, "lower_mark_eV": -13.9, "upper_mark_eV": -12.9}, "Bi 6s": {"electrons_per_atom": 1.8, "centre_eV": -9.54, "lower_mark_eV": -9.9, "upper_mark_eV": -9.5}, "Bi 6p": {"electrons_per_atom": 4.8, "centre_eV": -1.04, "lower_mark_eV": -1.7, "upper_mark_eV": -0.5}, "Sb 5s": {"electrons_per_atom": 1.8, "centre_eV": -7.56, "lower_mark_eV": -8.4, "upper_mark_eV": -7.4}, "Sb 5p": {"electrons_per_atom": 4.8, "centre_eV": -0.7, "lower_mark_eV": -1.7, "upper_mark_eV": -0.2}, "N 2p": {"electrons_per_atom": 4.8, "centre_eV": -0.98, "lower_mark_eV": -1.6, "upper_mark_eV": -0.3}}, "shares_within_0.3_eV_of_the_valence_band_top_percent": {"Sb 5p": 41, "Ba 5d": 22, "N 2p": 17, "Bi 6p": 14, "the rest": 6}, "shares_within_0.3_eV_of_the_conduction_band_bottom_percent": {"Ba 5d": 49, "Bi 6s": 7, "Bi 6p": 6, "Sb 5s": 2, "Sb 5p": 2, "the rest": 34}, "shares_of_the_highest_filled_state_percent": {"Sb 5p": 44, "N 2p": 20, "Ba 5d": 20, "Bi 6p": 11, "the rest": 5}, "shares_of_the_lowest_empty_state_percent": {"Ba 5d": 25, "Bi 6s": 13, "Bi 6p": 5, "Sb 5s": 3, "the rest": 54}}, "structure": {"cell": {"a": 8.05, "b": 8.669, "c": 14.184, "beta": 124.24}, "sites": [["Ba", "4e", 0.1735, 0.0397, 0.275], ["Ba", "4e", 0.2651, 0.6713, 0.0498], ["Ba", "4e", 0.3906, 0.2153, 0.0563], ["Bi", "4e", 0.2744, 0.0718, 0.7501], ["Sb", "2a", 0, 0, 0], ["N", "2d", 0.5, 0, 0.5]], "relaxed_in": "r²SCAN+rVV10", "starting_structure": "a calculated one from the Alexandria database"}, "ground_state": {"method": "r²SCAN+rVV10", "program": "our DFT code", "energy_above_hull_meV_per_atom": 126, "magnetic_order": "none"}, "notes_on_the_results": {"notes": ["The highest energy at which Ba 5p holds most of the states is −12.98 eV, and the next band begins 1.80 eV above that."]}, "run_times": {"this_property": ["Our DFT code, r²SCAN+rVV10 single point with density of states, 2 runs (20 atoms, 48 k-points, 245-point k-mesh for the density of states): 1.7 to 1.8 min each on 16 vCPUs (AMD EPYC).", "Of these, the runs added for the analysis of the shells (methods run: r²SCAN+rVV10) used 29 vCPU-minutes.", "Of these, the runs added for the analysis of the band edges (methods run: r²SCAN+rVV10) used 28 vCPU-minutes.", "A calculation may also rest on runs that weren't added for it."]}}